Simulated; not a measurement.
{"formula": "PdN2Se", "space_group": "Cmcm", "property": "surface energy and work function", "of": {"face": "(0 1 0)", "terminations": ["Se, with 2 Pd at 1.26 Å beneath it as cut", "2 N, with 2 N at 2.21 Å beneath it as cut"]}, "method": {"name": "r²SCAN+rVV10 on a slab", "program": "dft", "known_error": "In our r²SCAN tests, work functions were 0.2 eV too low on average and up to 0.7 (37 faces of 16 crystals), and five elements' mean surface energies within 21% of measurement; compounds' are untested."}, "notes": ["The surface stress is rough: in our test on one face of a metal, it went from 0.8 to 1.9 N/m with the mesh and the thickness.", "Layers, chains or molecules can stay where the learned potential left them, with forces under the limit, so the outer atoms' moves are unsure.", "The cut breaks no bond between nearest neighbours.", "The slab's two sides differ, so its energy and stress are their means, and any pair of numbers is in the order of the terminations.", "The slab is bare and stoichiometric. A learned potential (PET-OMat) chose its cut and starting positions, from which r²SCAN+rVV10 relaxed it, with its middle held. A reconstruction may have been missed, and no other thickness was tried."], "caution": "The crystal's structure or ground state is in some doubt; see the notes after the results.", "structure": {"cell": {"a": 3.322, "b": 20.325, "c": 5.486}, "sites": [["Pd", "4a", 0, 0, 0], ["N", "8f", 0, 0.3044, 0.1503], ["Se", "4c", 0, 0.5619, 0.25]], "relaxed_in": "r²SCAN+rVV10", "starting_structure": "a calculated one from the Alexandria database", "slab": {"atoms": 16, "thickness_A": 20.3, "surface_cell": {"a": 3.32, "b": 5.49, "gamma": 90.0}}}, "values": {"mean_surface_energy_J_per_m2": 0.063, "cleavage_energy_meV_per_A2": 7.9, "work_function_eV": [5.37, 5.23], "mean_tensile_surface_stress_averaged_over_directions_N_per_m": 0.1, "outer_atoms_move_out_from_slab_middle_A": [{"Se": 0.06}, {"N": 0.18}]}, "ground_state": {"method": "r²SCAN+rVV10", "program": "dft", "energy_above_hull_meV_per_atom": 118, "magnetic_order": "none"}, "notes_on_the_results": {"notes": ["Another cut of this face gives 0.059 J/m².", "The remaining notes are on the crystal's structure and ground state.", "The crystal's relaxation began in space group C2/m with 8 atoms in the primitive cell, and ended within 0.03 Å of the higher symmetry of space group Cmcm.", "The ground state's bands, in r²SCAN+rVV10, touch or overlap only slightly, and that functional can close a real gap."]}, "run_times": {"this_property": ["The learned potential PET-OMat, first guess at the structure, which DFT may not use (8 atoms): 7 s on 4 vCPUs (AMD EPYC).", "The learned potential PET-OMat, screening and relaxations of candidate slabs (at most 112 atoms, 14 faces): 12 min on 16 vCPUs (AMD EPYC).", "r²SCAN+rVV10 relaxation in a fixed cell, 2 runs (16 atoms, 77 k-points, cell with vacuum): 46 s (2 steps) and 52 s (5 steps) on 16 vCPUs (Intel Xeon).", "r²SCAN+rVV10 single point, 3 runs: from 27 s to 49 s (both of those: 16 atoms, 170 k-points, cell with vacuum) on 16 vCPUs (Intel Xeon), summing to 2.0 min.", "Together these used 4.2 vCPU-hours.", "These runs were for 2 cuts of its faces together."]}}